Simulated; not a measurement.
{"material": "amorphous Mg₀.₇Hf₀.₃O₁.₃ on Si", "family": "amorphous insulators on silicon, germanium and other cubic channels", "design": {"channel": "Si", "host": "Mg", "guest": "Hf", "share": 0.3, "nitrogen": 0}, "what": "one cell of amorphous Mg₀.₇Hf₀.₃O₁.₃", "formula": "Hf15Mg35O65", "method": "Quenched from the melt with the learned potential PET-MAD, which also gave the vibrations, and relaxed with its cell in r²SCAN (our DFT code). The gap with vibrations is from one snapshot, so its difference from the gap at rest is noisy. A gap is at Γ. It passes over one filled level for every 20 anions, and up to as many empty ones that are spread over fewer than ten atoms. The optical permittivity is from r²SCAN in VASP.", "check_against_measurements": {"summary": "This method failed its check, against internal photoemission from one group on 12 channels and photoemission from seven groups on silicon. Between channels, a change in the insulator's conduction edge over the channel's valence edge was 0.68 eV off (root mean square), where 0.5 was allowed and predicting no change gives 0.70. A change of insulator was 0.69 eV off for electrons, against 0.64, and 0.87 for holes, against 0.92. Without silica, both were about twice as far off as predicting no change. Against internal photoemission, the conduction edges of insulators other than silica lay 0.5 eV too low on silicon, on average, and 0.5 eV too high on germanium. Barriers for holes were 0.7 eV too high on average, and Al₂O₃'s and HfO₂'s on silicon 0.9 to 2.3 eV too high. Nine of the alloy channels weren't compared, SiGe among them. The channel's gap, which the barrier for electrons subtracts, is unchecked, as are the density, the permittivity and the bonds.", "properties": {}}, "caveats": ["By our own rule, a cell is partly crystallised if its cations' strongest Bragg peak is over half a perfect crystal's. Glassy ones have 0.15 to 0.4 of it, and some lie between.", "The hybrid's gaps of these glasses can miss those of real films by about 2 eV either way. Silica's is 9.9 eV against a measured 8.9 (Afanas'ev and Stesmans, 2000)."], "quench_ps": 14.4, "partly_crystallised": false, "density_g_cm3": 5.499, "optical_permittivity_zz": 3.333, "gap_ev": {"r2scan": 4.229, "hse06": 5.205, "dielectric_dependent_pbe0": 6.413, "dielectric_dependent_pbe0_with_vibrations": 6.152}, "cations": {"Hf": {"anions_around": 6.133, "median_bond_angstrom": 2.094}, "Mg": {"anions_around": 4.857, "median_bond_angstrom": 2.045}}, "largest_force_left_ev_angstrom": 0.016, "structure_from_learned_potential": {"lattice_angstrom": [[11.143, 0.0, 0.0], [0.0, 11.143, 0.0], [0.0, 0.0, 11.143]], "sites_fractional": [["Mg", 0.5497, 0.3548, 0.1304], ["Hf", 0.6774, 0.6809, 0.8154], ["Hf", 0.4673, 0.8393, 0.965], ["Hf", 0.8399, 0.2348, 0.3842], ["Mg", 0.2631, 0.0884, 0.479], ["O", 0.1172, 0.9811, 0.4427], ["O", 0.6621, 0.2007, 0.4702], ["O", 0.5386, 0.5548, 0.7896], ["Mg", 0.8794, 0.7384, 0.2324], ["Mg", 0.9438, 0.0522, 0.1884], ["O", 0.7721, 0.8422, 0.8341], ["O", 0.6268, 0.1862, 0.1], ["Hf", 0.6607, 0.0225, 0.1779], ["O", 0.9764, 0.4929, 0.6869], ["O", 0.1066, 0.99, 0.1365], ["O", 0.9783, 0.2047, 0.279], ["O", 0.378, 0.2316, 0.489], ["O", 0.1615, 0.1022, 0.6372], ["O", 0.2623, 0.0802, 0.2982], ["Hf", 0.6243, 0.6767, 0.1575], ["O", 0.3197, 0.8183, 0.3853], ["Mg", 0.7794, 0.516, 0.3498], ["Hf", 0.9022, 0.4156, 0.8467], ["Hf", 0.9999, 0.0029, 0.5732], ["Mg", 0.8449, 0.4298, 0.142], ["Mg", 0.7995, 0.172, 0.6996], ["Mg", 0.147, 0.7757, 0.7412], ["O", 0.0451, 0.4902, 0.9419], ["O", 0.5679, 0.6855, 0.3288], ["Hf", 0.1473, 0.5009, 0.6322], ["O", 0.8241, 0.6782, 0.4064], ["Mg", 0.4154, 0.1576, 0.2598], ["Mg", 0.0612, 0.2526, 0.6461], ["O", 0.2318, 0.6183, 0.7377], ["O", 0.599, 0.9796, 0.9917], ["O", 0.1258, 0.3544, 0.5176], ["O", 0.7505, 0.6821, 0.6459], ["Mg", 0.1477, 0.2018, 0.2331], ["O", 0.6571, 0.0479, 0.6435], ["Mg", 0.8558, 0.8412, 0.6845], ["O", 0.5135, 0.5397, 0.1106], ["Mg", 0.3373, 0.394, 0.3745], ["O", 0.3004, 0.8547, 0.7186], ["Mg", 0.9811, 0.0759, 0.8843], ["Mg", 0.4672, 0.8671, 0.607], ["O", 0.9155, 0.1735, 0.547], ["O", 0.8169, 0.3537, 0.9934], ["O", 0.8543, 0.9128, 0.5148], ["O", 0.6283, 0.7327, 0.9842], ["Mg", 0.1323, 0.4193, 0.1066], ["Mg", 0.3962, 0.6922, 0.7505], ["O", 0.0962, 0.7464, 0.9022], ["O", 0.3657, 0.9857, 0.9324], ["O", 0.9958, 0.4835, 0.2092], ["O", 0.477, 0.6863, 0.5784], ["O", 0.274, 0.5095, 0.0434], ["Mg", 0.9821, 0.7492, 0.4672], ["Mg", 0.6009, 0.3486, 0.396], ["O", 0.5345, 0.8269, 0.7846], ["O", 0.4733, 0.3251, 0.2844], ["O", 0.6714, 0.1664, 0.8459], ["O", 0.2149, 0.7658, 0.1534], ["O", 0.511, 0.339, 0.9486], ["O", 0.6536, 0.5039, 0.4891], ["O", 0.199, 0.3527, 0.7407], ["Mg", 0.9553, 0.6524, 0.9505], ["Mg", 0.8165, 0.4849, 0.5978], ["O", 0.8588, 0.0468, 0.0297], ["Hf", 0.6585, 0.7055, 0.4846], ["Mg", 0.6596, 0.9799, 0.8069], ["Mg", 0.1968, 0.6009, 0.9134], ["O", 0.1001, 0.5965, 0.4757], ["O", 0.3357, 0.4859, 0.5465], ["O", 0.374, 0.6861, 0.9329], ["Mg", 0.7649, 0.1924, 0.9911], ["O", 0.4614, 0.7894, 0.1452], ["O", 0.9089, 0.02, 0.737], ["Hf", 0.4969, 0.1496, 0.9556], ["Mg", 0.4463, 0.5072, 0.9468], ["Mg", 0.4818, 0.8523, 0.3261], ["Mg", 0.1421, 0.2721, 0.8882], ["O", 0.7207, 0.8474, 0.1801], ["O", 0.5144, 0.3353, 0.6554], ["O", 0.8926, 0.4109, 0.4434], ["Mg", 0.7112, 0.005, 0.4732], ["O", 0.1396, 0.2474, 0.0597], ["O", 0.3964, 0.024, 0.5866], ["O", 0.7396, 0.3551, 0.2762], ["O", 0.1583, 0.0836, 0.8756], ["O", 0.7739, 0.5866, 0.1857], ["O", 0.9761, 0.2481, 0.8136], ["O", 0.0224, 0.811, 0.3072], ["Mg", 0.3368, 0.6525, 0.4572], ["Hf", 0.5194, 0.1614, 0.5976], ["Hf", 0.0619, 0.4497, 0.3727], ["Mg", 0.6141, 0.3466, 0.8028], ["O", 0.3235, 0.5639, 0.3094], ["O", 0.427, 0.1516, 0.7761], ["O", 0.3824, 0.1645, 0.0859], ["O", 0.7877, 0.068, 0.3001], ["O", 0.8136, 0.581, 0.875], ["O", 0.5239, 0.018, 0.2803], ["O", 0.1906, 0.3623, 0.2821], ["Hf", 0.339, 0.6378, 0.1549], ["Hf", 0.1809, 0.897, 0.2941], ["O", 0.5933, 0.8725, 0.4759], ["O", 0.7708, 0.364, 0.7213], ["Hf", 0.2895, 0.0298, 0.7558], ["Mg", 0.3337, 0.3282, 0.6307], ["Mg", 0.0861, 0.8305, 0.0552], ["Mg", 0.7906, 0.8686, 0.0073], ["Mg", 0.2307, 0.084, 0.0387], ["Mg", 0.5103, 0.5086, 0.6097], ["O", 0.0253, 0.8198, 0.6303], ["O", 0.9226, 0.7734, 0.0668]]}, "structure_after_r2scan": {"lattice_angstrom": [[11.138, 0.123, 0.06], [0.123, 10.956, 0.096], [0.06, 0.096, 11.307]], "sites_fractional": [["Mg", 0.5071, 0.3447, 0.1239], ["Hf", 0.6779, 0.6847, 0.8109], ["Hf", 0.4646, 0.8362, 0.9635], ["Hf", 0.8509, 0.2281, 0.3883], ["Mg", 0.2685, 0.0754, 0.4855], ["O", 0.1272, 0.9498, 0.4603], ["O", 0.668, 0.1954, 0.4784], ["O", 0.5515, 0.5491, 0.7882], ["Mg", 0.8675, 0.7435, 0.2304], ["Mg", 0.9413, 0.0186, 0.2053], ["O", 0.7707, 0.8447, 0.8369], ["O", 0.6225, 0.1906, 0.0935], ["Hf", 0.6611, 0.0267, 0.1763], ["O", 0.9836, 0.4769, 0.6784], ["O", 0.1169, 0.994, 0.1345], ["O", 0.9812, 0.1731, 0.2882], ["O", 0.3786, 0.2265, 0.4989], ["O", 0.1642, 0.1065, 0.6339], ["O", 0.2581, 0.0746, 0.3068], ["Hf", 0.6149, 0.6686, 0.158], ["O", 0.323, 0.8087, 0.3674], ["Mg", 0.7977, 0.5117, 0.3472], ["Hf", 0.9034, 0.4218, 0.8443], ["Hf", 0.0084, 0.0062, 0.5842], ["Mg", 0.8422, 0.4249, 0.1413], ["Mg", 0.8211, 0.1883, 0.7115], ["Mg", 0.1356, 0.78, 0.7523], ["O", 0.0494, 0.4859, 0.9368], ["O", 0.5506, 0.672, 0.3286], ["Hf", 0.1521, 0.5138, 0.6238], ["O", 0.8273, 0.6819, 0.4001], ["Mg", 0.4058, 0.1555, 0.2592], ["Mg", 0.0694, 0.268, 0.6383], ["O", 0.2273, 0.6226, 0.7387], ["O", 0.5984, 0.9782, 0.9884], ["O", 0.1497, 0.3673, 0.5071], ["O", 0.738, 0.7062, 0.6396], ["Mg", 0.1392, 0.1892, 0.2236], ["O", 0.6408, 0.0151, 0.641], ["Mg", 0.8441, 0.8536, 0.6807], ["O", 0.5032, 0.5324, 0.1154], ["Mg", 0.3263, 0.3761, 0.3891], ["O", 0.2859, 0.8592, 0.7373], ["Mg", 0.9809, 0.0741, 0.8892], ["Mg", 0.5156, 0.8789, 0.6115], ["O", 0.926, 0.1841, 0.5552], ["O", 0.8188, 0.3577, 0.9904], ["O", 0.8639, 0.9295, 0.5115], ["O", 0.6235, 0.7211, 0.9832], ["Mg", 0.1299, 0.4156, 0.1044], ["Mg", 0.3887, 0.7057, 0.743], ["O", 0.0976, 0.7478, 0.9139], ["O", 0.3676, 0.9938, 0.9367], ["O", 0.9936, 0.4841, 0.2088], ["O", 0.4848, 0.6931, 0.5792], ["O", 0.2675, 0.5162, 0.0561], ["Mg", 0.9779, 0.7747, 0.4623], ["Mg", 0.6061, 0.344, 0.3889], ["O", 0.5321, 0.8265, 0.7875], ["O", 0.4686, 0.3206, 0.2911], ["O", 0.6759, 0.1691, 0.841], ["O", 0.1998, 0.7566, 0.1661], ["O", 0.503, 0.3423, 0.9411], ["O", 0.6659, 0.4995, 0.4876], ["O", 0.1995, 0.3551, 0.7367], ["Mg", 0.9569, 0.6539, 0.9539], ["Mg", 0.8304, 0.4679, 0.5875], ["O", 0.8536, 0.0426, 0.0387], ["Hf", 0.6601, 0.6984, 0.4752], ["Mg", 0.6629, 0.9864, 0.8106], ["Mg", 0.2022, 0.6016, 0.9151], ["O", 0.0929, 0.613, 0.4768], ["O", 0.3459, 0.4931, 0.5536], ["O", 0.374, 0.6842, 0.9236], ["Mg", 0.7641, 0.1953, 0.9901], ["O", 0.4517, 0.7844, 0.1404], ["O", 0.9069, 0.0235, 0.7418], ["Hf", 0.4952, 0.1504, 0.9525], ["Mg", 0.4576, 0.5199, 0.9448], ["Mg", 0.4833, 0.8523, 0.3176], ["Mg", 0.1353, 0.2793, 0.8839], ["O", 0.7067, 0.8424, 0.179], ["O", 0.5215, 0.334, 0.6539], ["O", 0.9138, 0.4085, 0.4372], ["Mg", 0.7126, 0.0049, 0.4667], ["O", 0.1355, 0.2464, 0.0533], ["O", 0.4003, 0.0139, 0.5921], ["O", 0.7533, 0.3484, 0.2836], ["O", 0.1568, 0.0861, 0.872], ["O", 0.7687, 0.5836, 0.1871], ["O", 0.9725, 0.2473, 0.8125], ["O", 0.9982, 0.8498, 0.2922], ["Mg", 0.3559, 0.6521, 0.4525], ["Hf", 0.5219, 0.1579, 0.5997], ["Hf", 0.0809, 0.4649, 0.3637], ["Mg", 0.6133, 0.3543, 0.8003], ["O", 0.2878, 0.5517, 0.3231], ["O", 0.4303, 0.1526, 0.7744], ["O", 0.3823, 0.179, 0.0857], ["O", 0.7782, 0.0662, 0.3015], ["O", 0.8228, 0.5906, 0.866], ["O", 0.5181, 0.0197, 0.2694], ["O", 0.1888, 0.3474, 0.2753], ["Hf", 0.3291, 0.6326, 0.1727], ["Hf", 0.1804, 0.8997, 0.2955], ["O", 0.6023, 0.8701, 0.4534], ["O", 0.7725, 0.371, 0.7226], ["Hf", 0.2903, 0.0328, 0.7565], ["Mg", 0.3412, 0.3314, 0.6394], ["Mg", 0.0808, 0.8301, 0.064], ["Mg", 0.7808, 0.8664, 0.0075], ["Mg", 0.2324, 0.0878, 0.03], ["Mg", 0.5188, 0.5099, 0.6126], ["O", 0.0152, 0.8207, 0.6409], ["O", 0.9163, 0.7733, 0.0683]]}, "run_times": ["r²SCAN and HSE06 on the channel's crystal in our DFT code (8 atoms): 26 s on 16 vCPUs (Intel Xeon).", "melt, quench and vibrations of the glass with PET-MAD, 6 runs (115 atoms): 2,476 to 5,601 s each on 4 vCPUs (AMD EPYC).", "r²SCAN relaxation of the glass in our DFT code, 6 runs (115 atoms): 113 to 581 s each on 16 vCPUs (AMD EPYC, Intel Xeon).", "levels of the glass in our DFT code, once with HSE06 and twice with dielectric-dependent PBE0, 6 runs (115 atoms): 352 to 670 s each on 16 vCPUs (AMD EPYC, Intel Xeon).", "melt and quench of the insulator on the channel with PET-MAD, 10 runs (233 atoms): 897 to 1,316 s each on 16 vCPUs (AMD EPYC, Intel Xeon).", "r²SCAN relaxation of the stack in our DFT code, 10 runs (233 atoms): 163 to 387 s each on 16 vCPUs (AMD EPYC, Intel Xeon)."]}